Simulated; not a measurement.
{"formula": "YTa2Fe3", "space_group": "P4/mmm", "property": "plasma frequency and Fermi velocity", "method": {"name": "r²SCAN", "program": "The DFT code and BoltzTraP2 26.3.1", "known_error": "In our tests on 28 metals, its plasma frequencies missed the measured ones by 13% in the median and were mostly too high, most of all in the magnets Fe and FeSn, at 1.7 and 2.6 times the measured."}, "notes": ["BoltzTraP2 interpolated the bands from 216 irreducible k-points. The sums over the Fermi surface are at 300 K, without spin–orbit coupling. The plasma frequency is Drude's, unscreened. All electrons are taken to have one mean free path λ, which isn't calculated. Correlations that make electrons heavier are left out.", "These are the figures of the magnetic order that is given, and can change much with that order.", "The remaining notes are on the crystal's structure and ground state.", "r²SCAN puts the magnetic metals Cr, Fe and Co too low in energy beside many of their compounds, so one that has been made can seem unstable, most of all where that element is among its competing phases.", "r²SCAN can give a metal moments that are too large, or that the real one lacks, and can choose the wrong order."], "caution": "The crystal's structure or ground state is in some doubt; see the notes after the results.", "values": {"plasma_frequency_eV": 3.34, "rms_fermi_velocity_1e5_m_per_s": 4.07, "resistivity_times_mean_free_path_1e-16_ohm_m2": 19.1, "lowest_plasma_frequency_eV": 2.57, "highest_plasma_frequency_eV": 3.66, "resistivity_times_mean_free_path_along_best_axis_1e-16_ohm_m2": 16.1, "resistivity_times_mean_free_path_along_worst_axis_1e-16_ohm_m2": 30.5, "spin_polarisation_of_current_percent": 17}, "structure": {"cell": {"a": 3.106, "c": 9.802}, "sites": [["Y", "1a", 0, 0, 0], ["Ta", "2g", 0, 0, 0.3425], ["Fe", "1d", 0.5, 0.5, 0.5], ["Fe", "2h", 0.5, 0.5, 0.2091]], "relaxed_in": "r²SCAN", "starting_structure": "a guess, made by putting other elements into a known structure and scaling its cell"}, "ground_state": {"method": "r²SCAN", "program": "dft", "energy_above_hull_meV_per_atom": 140, "magnetic_order": "ferrimagnetic", "kind_of_order_is_decided_in_this_method": false}, "notes_on_the_results": {"notes": ["The plasma frequency is 3.66 eV in the ab plane and 2.57 along c, with a root mean square of 3.34.", "The resistivity times λ is 16.1 × 10⁻¹⁶ Ω m² in the ab plane and 30.5 along c, with a harmonic mean of 19.1.", "The mean plasma frequency is 2.56 eV for the majority spin and 2.15 eV for the minority spin, which add in squares. In these sums the two spins have 0.23 and 0.18 states per eV and atom, with root-mean-square velocities of 4.14 and 3.99 × 10⁵ m/s. With one relaxation time, the current's spin polarisation is 17%, in favour of the majority spin.", "The remaining notes are on the crystal's structure and ground state.", "The magnetic order is undecided, since the lowest states are too close to rank with confidence."]}, "run_times": {"this_property": ["r²SCAN single point with band energies (6 atoms, 1,024 k-points, bands at 84 k-points, spin-polarised): 26 s on 4 vCPUs (AMD EPYC).", "r²SCAN single point with band energies, 2 runs (6 atoms, 1,024 k-points, spin-polarised): 13 s (bands at 216 k-points) and 18 s (bands at 320 k-points) on 16 vCPUs (AMD EPYC).", "BoltzTraP2, band interpolation and Boltzmann transport, 2 runs (6 atoms, 16 bands): 8 s (84 irreducible k-points) and 10 s (216 irreducible k-points) on 4 vCPUs (AMD EPYC).", "Together these used 11 vCPU-minutes."]}}